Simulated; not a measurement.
{"formula": "K6NbTlAs4", "space_group": "Pnma", "property": "electric field gradients and quadrupole couplings", "method": {"name": "r²SCAN+rVV10", "program": "dft", "known_error": "In our tests on 74 crystals, 83 quadrupole couplings of various elements lay typically 10% from the measured ones, and within 25% four times in five, though small ones can be far off."}, "notes": ["The gradients are for atoms at rest. Vzz is the tensor's principal value of largest size. A coupling is the size of eQVzz/h, for the isotope's tabulated quadrupole moment Q (Stone, IAEA, INDC(NDS)-0833, 2021). A site's number counts its element's sites in the structure's order.", "Spin–orbit coupling is left out, which can move the gradients at and beside Tl. In our tests it moved some heavy elements' by next to nothing, and Bi's in Bi₂Se₃ by over half.", "We haven't compared a gradient at Tl with measurement, so the known error doesn't cover it.", "The remaining notes are on the crystal's structure and ground state.", "The gap in r²SCAN+rVV10 is typically 20 to 30% too narrow, by our tests."], "values": {"sites": {"K1": {"Vzz_1e21_V_per_m2": 1.03, "asymmetry": 0.49, "isotope": "39K", "quadrupole_coupling_size_MHz": 1.51, "highest_NQR_line_MHz": 0.783}, "K2": {"Vzz_1e21_V_per_m2": 0.71, "asymmetry": 0.67, "isotope": "39K", "quadrupole_coupling_size_MHz": 1.03, "highest_NQR_line_MHz": 0.551}, "K3": {"Vzz_1e21_V_per_m2": 1.34, "asymmetry": 0.63, "isotope": "39K", "quadrupole_coupling_size_MHz": 1.96, "highest_NQR_line_MHz": 1.04}, "K4": {"Vzz_1e21_V_per_m2": -2.67, "asymmetry": 0.33, "isotope": "39K", "quadrupole_coupling_size_MHz": 3.9, "highest_NQR_line_MHz": 1.98}, "Nb": {"Vzz_1e21_V_per_m2": -0.95, "asymmetry": 0.66, "isotope": "93Nb", "quadrupole_coupling_size_MHz": 7.34, "highest_NQR_line_MHz": 1.18}, "Tl": {"Vzz_1e21_V_per_m2": 32.7, "asymmetry": 0.33}, "As1": {"Vzz_1e21_V_per_m2": -3.08, "asymmetry": 0.09, "Vzz_axis": "at 27° to its shortest bond (to Nb)", "isotope": "75As", "quadrupole_coupling_size_MHz": 23.1, "highest_NQR_line_MHz": 11.6}, "As2": {"Vzz_1e21_V_per_m2": -8.38, "asymmetry": 0.14, "Vzz_axis": "at 26° to its shortest bond (to Nb)", "isotope": "75As", "quadrupole_coupling_size_MHz": 63.0, "highest_NQR_line_MHz": 31.6}, "As3": {"Vzz_1e21_V_per_m2": 13.6, "asymmetry": 0.31, "Vzz_axis": "at 88° to its shortest bond (to Nb)", "isotope": "75As", "quadrupole_coupling_size_MHz": 102, "highest_NQR_line_MHz": 51.8}}}, "structure": {"cell": {"a": 18.87, "b": 10.43, "c": 7.497}, "sites": [["K", "4c", 0.0035, 0.25, 0.0682], ["K", "4c", 0.1555, 0.25, 0.297], ["K", "8d", 0.0783, 0.0242, 0.7181], ["K", "8d", 0.242, 0.5409, 0.4888], ["Nb", "4c", 0.3317, 0.25, 0.5992], ["Tl", "4c", 0.4487, 0.25, 0.9491], ["As", "4c", 0.2062, 0.25, 0.7004], ["As", "4c", 0.3321, 0.25, 0.2711], ["As", "8d", 0.101, 0.5553, 0.2086]], "relaxed_in": "r²SCAN+rVV10", "starting_structure": "a measured one from the Crystallography Open Database"}, "ground_state": {"method": "r²SCAN+rVV10", "program": "dft", "energy_above_hull_meV_per_atom": 0, "magnetic_order": "none"}, "notes_on_the_results": {"notes": ["By Löwdin's projections, As1's p orbital along the axis of Vzz holds 1.43 electrons, and the two across it 1.49 each on average; As2's p orbital along the axis of Vzz holds 1.42 electrons, and the two across it 1.41 each on average; As3's p orbital along the axis of Vzz holds 1.25 electrons, and the two across it 1.47 each on average. These counts move charge from anions to cations, so they compare only between sites with like neighbours, and to about 0.03 electron. In our tests such counts followed large changes of a gradient, but not always those of about 10%."]}, "run_times": {"this_property": ["r²SCAN+rVV10 single point with electric field gradients (48 atoms, 30 k-points): 56 s on 16 vCPUs (AMD EPYC).", "r²SCAN+rVV10 single point (48 atoms, 30 k-points): 1.7 min on 16 vCPUs (Intel Xeon).", "Together these used 42 vCPU-minutes."]}}